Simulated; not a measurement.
{"defect": "a vacancy of O", "place": "2.3 Å into the amorphous La₂O₃ from interface 1, amorphous La₂O₃ under amorphous HfO₂", "stack": "amorphous La₂O₃ on amorphous HfO₂", "series": ["the O vacancy in a stack of amorphous La₂O₃ on amorphous HfO₂, by its depth at interface 1, amorphous La₂O₃ under amorphous HfO₂"], "model": "The clean cell has 210 atoms and is 11.0 × 11.0 Å in the plane. It repeats 13 Å of amorphous La₂O₃ and 12 Å of amorphous HfO₂, with no vacuum. The periodic stack has 13 Å of amorphous La₂O₃ and 12 Å of amorphous HfO₂, with two abrupt interfaces and no hydrogen. Both glasses were melted and quenched together, with walls to keep their cations from mixing, on the learned potential NEP89, and then annealed on the learned potential PET-MAD, while a restraint kept the layers from polarising along the normal. This one was chosen from 8 that r²SCAN relaxed, by their energies, gaps, built-in fields and odd coordinations. r²SCAN aged it by keeping whichever of 280 local disturbances lowered it, and relaxed its atoms and its period at a fixed area. It is one model of many possible local structures.", "method": "Plane-wave PAW DFT in our DFT code, with waves that fade out about a cutoff of 510 eV and end at 561, the one k-point (¼, ¼, ¼) and 0.01 eV of Gaussian smearing. The meta-GGA r²SCAN and the screened hybrid HSE06 each relaxed all the atoms, at a fixed lattice. The learned potential PET-MAD, which knows no charge, relaxed 40 starts near this site and proposed 8 forms. Rough neutral single points, and then the relaxed states' orbitals, suggested which charges could be stable with the Fermi level between about -0.2 and 5.0 eV on HSE06's scale below. No charge past ±4 was tried, nor past ±2 in a cell that differs from the clean one only by an O atom or an added H. r²SCAN relaxed the likeliest forms, and some that were built by rule, with the charge +2, +1, 0, −1 or −2. In each charge that it held, it also relaxed any new form among the lowest two that another learned potential found from those forms and 32 or more distortions. That search had two rounds, whose starts and forms are counted together, repeats included. The second had more and other distortions, and handed up to twice as many forms to r²SCAN. HSE06 relaxed the lowest of them and further starts, with the charge +2, +1, 0, −1 or −2. Each charge's lowest state was then solved again, in every functional, with a free spin and a search for lower electronic states. A charge counts only if it stays at the defect. Its periodic images are removed by this study's own solution of Komsa and Pasquarello's model, with a Gaussian charge and a fitted dipole between layers of calculated permittivity, lined up at the far atoms. As a check, HSE06 relaxed each state again in a cell of twice the area, without that search. A layer's band edges are calculated apart, in the same functional on a k-mesh, and lined up by the potential at its inner atoms. They are the bulk material's, and lack a thin layer's confinement, though a monolayer's are those of the lone sheet. A crystal's have r²SCAN's shift from spin–orbit coupling, which nothing else has, and a glass's lie in the tails of its bands. No energy has vibrations or temperature.", "known_errors": "Against 10 measured levels of dangling bonds at Si and SiC under SiO₂, HSE06 was 0.58 eV off on average (28% of the gap). That failed our check, as it did no better between like cases than predicting no change. On Si its +1/0 levels were on average 0.31 eV too low (28%), and its 0/−1 levels 0.13 eV too high (12%). On SiC those of a C adatom over a second-layer C, which may not be the measured centre, were 2.01 eV too high (62%). Against 46 measured levels of main-group defects in bulk crystals, placed in the middle of such stacks' channels, HSE06 gave a value for 43, and was 0.13 eV off on average (7% of the gap). That missed our marks, but beat predicting no change between like cases. Against 24 measured levels of transition metals placed likewise, HSE06 was 0.18 eV off on average (13% of the gap). That passed our check. Against 9 measured levels in insulators, which are less surely assigned, HSE06 gave a value for 7, and was 0.54 eV off on average (8% of the insulator's calculated gap), mostly too low. That missed our marks, but beat predicting no change between like cases. Against 36 measured valence offsets at insulators, HSE06 was 0.73 eV off on average (36% of their size), mostly too low. That missed our marks, but beat predicting no change between like cases. HSE06's isotropic hyperfine couplings were a median of 22% from 9 measured ones. That missed our marks, but beat predicting no change between like cases. A 4×4 k-mesh moved r²SCAN's formation energies of seven defects by up to 0.03 eV (about 1%) in a stack on Si that is 12 Å wide, and a Si vacancy's by 0.18 eV (about 5%) in one of 11 Å. The search for forms had one round unless the method says two, and it can miss a lower one, above all in a glass. After one round, a harder search put some charge over 0.1 eV lower in r²SCAN in 18 of 70 random defects, by 0.55 eV on average (19% of those formation energies) and up to 1.3. After two, a third round did so in 8 of 50 others, by 0.47 eV on average (23% of those formation energies) and up to 1.0. A state with fewer than two unpaired electrons had our DFT code's light search for lower electronic states, and its standard one lowered none of 180 such states. In 139 defects, VASP's r²SCAN levels on the same structures differed by 0.02 eV on average (0.8% of the first layer's HSE06 gap).", "notes": ["In r²SCAN the search found a lower electronic state for charge 0 and −2, whose energy is given without a relaxation of its own.", "In HSE06's charge +2 and +1 the stack has rebonded well beyond the defect, and an atom over 5 Å away has moved by over 1 Å. Its energy and levels include that rearrangement.", "In a cell of twice the area, charge −2 relaxed to other bonds, which is part of its change there.", "No vacancy was annealed. An ionic glass can close up around an ionised one, so charge +2 may reach lower forms, which would raise its levels. In two bulk cells of amorphous IGZO, anneals gained 0.5 to 0.9 eV, though much of that may have been the glass's own ageing.", "A level within about 1 eV of an edge of amorphous La₂O₃ may be that of a carrier which the glass traps by itself, beside the defect.", "In the cell of twice the area, the stack rearranged far from the defect in charge +2 and +1, so that gives no check."], "conventions": "Edges, levels and orbitals count from each functional's own valence edge of amorphous La₂O₃, where that layer comes nearest to the defect. A formation energy has the Fermi level there, and exchanges atoms with O₂ molecules. Atoms keep their numbers in the clean stack. The near atoms' places count from the defect's centre, with z across the layers. Each is at its periodic image nearest that, so a bond may cross the cell's edge. An IAO charge is an atom's charge in our DFT code's intrinsic atomic orbitals. A distortion includes any shift of whole layers against each other, which so small a cell can exaggerate.", "the_site_in_the_clean_stack_in_HSE06": {"atoms": [{"atom": "O64", "bonds_angstrom": ["La 2.234", "La 2.365", "La 2.449", "La 2.979"], "bond_angles_degrees": [92.8, 94.7, 94.9, 105.7, 125.9, 134.5], "iao_charge": -0.69}], "distances_between_its_neighbours_angstrom": [3.49, 3.87, 3.96, 4.1, 4.32, 4.34]}, "band_edges_eV": {"HSE06": {"amorphous La₂O₃": {"valence": 0.0, "conduction": 4.72}, "amorphous HfO₂": {"valence": -0.69, "conduction": 4.86}}, "HISS": {"amorphous La₂O₃": {"valence": 0.0, "conduction": 5.35}, "amorphous HfO₂": {"valence": -0.85, "conduction": 5.5}}, "TASK": {"amorphous La₂O₃": {"valence": 0.0, "conduction": 4.85}, "amorphous HfO₂": {"valence": -0.68, "conduction": 4.63}}, "r²SCAN": {"amorphous La₂O₃": {"valence": 0.0, "conduction": 3.73}, "amorphous HfO₂": {"valence": -0.59, "conduction": 3.86}}}, "lowest held charges as the Fermi level rises through the gap of amorphous La₂O₃": {"HSE06": ["+2", "0", "−1", "−2"], "HISS": ["+2", "0", "−1", "−2"], "TASK": ["+2", "0", "−2"], "r²SCAN": ["+2", "0", "−1"]}, "charge_transition_levels": [{"charges": "+2/+1", "eV": {"HSE06": 3.84, "HISS": 4.37, "TASK": 3.43, "r²SCAN": 3.1}, "against amorphous La₂O₃": {"in the gap": ["HSE06", "HISS", "TASK", "r²SCAN"]}, "in_HSE06": {"both_charges_can_be_the_lowest": false, "note": "The two charges differ in their bonds, so the distortion and any relaxation energy include that rebonding, which may have a barrier.", "from the edges of amorphous La₂O₃, eV": {"over_valence": 3.84, "under_conduction": 0.88}, "from the edges of amorphous HfO₂, eV": {"over_valence": 4.53, "under_conduction": 1.02}, "at the fixed atoms of charge +2": {"vertical_level_eV": 4.76, "relaxation_energy_eV": 0.92}, "at the fixed atoms of charge +1": {"vertical_level_eV": 2.66, "relaxation_energy_eV": 1.18}}}, {"charges": "+2/0", "eV": {"HSE06": 3.79, "HISS": 4.33, "TASK": 3.4, "r²SCAN": 3.08}, "against amorphous La₂O₃": {"in the gap": ["HSE06", "HISS", "TASK", "r²SCAN"]}, "in_HSE06": {"both_charges_can_be_the_lowest": true, "note": "The two charges differ in their bonds, so the distortion and any relaxation energy include that rebonding, which may have a barrier.", "from the edges of amorphous La₂O₃, eV": {"over_valence": 3.79, "under_conduction": 0.93}, "from the edges of amorphous HfO₂, eV": {"over_valence": 4.48, "under_conduction": 1.07}}}, {"charges": "+1/0", "eV": {"HSE06": 3.74, "HISS": 4.3, "TASK": 3.36, "r²SCAN": 3.06}, "against amorphous La₂O₃": {"in the gap": ["HSE06", "HISS", "TASK", "r²SCAN"]}, "in_HSE06": {"both_charges_can_be_the_lowest": false, "note": "The two charges differ in their bonds, so the distortion and any relaxation energy include that rebonding, which may have a barrier.", "from the edges of amorphous La₂O₃, eV": {"over_valence": 3.74, "under_conduction": 0.98}, "from the edges of amorphous HfO₂, eV": {"over_valence": 4.43, "under_conduction": 1.12}, "at the fixed atoms of charge +1": {"vertical_level_eV": 4.85, "relaxation_energy_eV": 1.11}, "at the fixed atoms of charge 0": {"vertical_level_eV": 3.01, "relaxation_energy_eV": 0.73}}}, {"charges": "0/−1", "eV": {"HSE06": 4.07, "HISS": 4.58, "r²SCAN": 3.37}, "against amorphous La₂O₃": {"in the gap": ["HSE06", "HISS", "r²SCAN"]}, "in_HSE06": {"both_charges_can_be_the_lowest": true, "mass_weighted_distortion_angstrom_root_u": 9.6, "note": "The two charges differ in their bonds, so the distortion and any relaxation energy include that rebonding, which may have a barrier.", "from the edges of amorphous La₂O₃, eV": {"over_valence": 4.07, "under_conduction": 0.65}, "from the edges of amorphous HfO₂, eV": {"over_valence": 4.77, "under_conduction": 0.79}, "at the fixed atoms of charge 0": {"vertical_level_eV": 4.91, "relaxation_energy_eV": 0.84}, "at the fixed atoms of charge −1": {"vertical_level_eV": 3.38, "relaxation_energy_eV": 0.69}, "eV in a cell of twice the area": 4.09}}, {"charges": "−1/−2", "eV": {"HSE06": 4.49, "HISS": 5.08, "r²SCAN": 3.84}, "against amorphous La₂O₃": {"in the gap": ["HSE06", "HISS"], "over the conduction edge": ["r²SCAN"]}, "in_HSE06": {"both_charges_can_be_the_lowest": true, "mass_weighted_distortion_angstrom_root_u": 3.7, "from the edges of amorphous La₂O₃, eV": {"over_valence": 4.49, "under_conduction": 0.23}, "from the edges of amorphous HfO₂, eV": {"over_valence": 5.19, "under_conduction": 0.37}, "at the fixed atoms of charge −1": {"vertical_level_eV": 5.0, "relaxation_energy_eV": 0.51}, "at the fixed atoms of charge −2": {"vertical_level_eV": 3.78, "relaxation_energy_eV": 0.71}, "eV in a cell of twice the area": 4.49}}], "U = E(q+1) + E(q−1) − 2E(q), in eV, by q": {"+1": {"HSE06": -0.1, "HISS": -0.07, "TASK": -0.07, "r²SCAN": -0.04}, "−1": {"HSE06": 0.42, "HISS": 0.5, "r²SCAN": 0.47}}, "charge_states": [{"charge": "+2", "in_HSE06": {"net_spin_moment_mu_B": 0, "atoms": [{"atom": "La21", "bonds_angstrom": {"O47": 2.28, "O71": 2.339, "O81": 2.573, "O181": 2.602, "O80": 2.668, "O37": 2.76, "O56": 2.944}, "iao_charge": 1.14, "iao_charge_in_the_clean_stack": 1.07}, {"atom": "La35", "bonds_angstrom": {"O194": 2.266, "O169": 2.358, "O58": 2.453, "O62": 2.495, "O190": 2.534, "O87": 2.562, "O206": 2.997}, "iao_charge": 1.16, "iao_charge_in_the_clean_stack": 1.14}, {"atom": "La17", "bonds_angstrom": {"O193": 2.292, "O62": 2.327, "O43": 2.349, "O75": 2.441, "O58": 2.481}, "iao_charge": 1.11, "iao_charge_in_the_clean_stack": 1.12}, {"atom": "La28", "bonds_angstrom": {"O49": 2.392, "O71": 2.416, "O69": 2.459, "O166": 2.506, "O87": 2.556, "O43": 2.578}, "iao_charge": 1.17, "iao_charge_in_the_clean_stack": 1.21}, {"atom": "La1", "bonds_angstrom": {"O73": 2.295, "O66": 2.298, "O54": 2.311, "O57": 2.379, "O184": 2.651, "O50": 2.901}, "iao_charge": 1.03, "iao_charge_in_the_clean_stack": 1.05}, {"atom": "O181", "bonds_angstrom": {"La14": 2.302, "La11": 2.438, "La18": 2.55, "La21": 2.602}, "bond_angles_degrees": [94.3, 107.2, 109.1, 110.5, 113.0, 122.0], "iao_charge": -0.73, "iao_charge_in_the_clean_stack": -0.72}, {"atom": "La9", "bonds_angstrom": {"O207": 2.265, "O53": 2.394, "O168": 2.443, "O48": 2.456, "O209": 2.475, "O188": 2.506}, "iao_charge": 1.1, "iao_charge_in_the_clean_stack": 1.11}, {"atom": "O52", "bonds_angstrom": {"La34": 2.351, "La36": 2.385, "La23": 2.414, "La33": 2.599}, "bond_angles_degrees": [95.0, 96.6, 98.5, 101.7, 121.1, 134.9], "iao_charge": -0.71, "iao_charge_in_the_clean_stack": -0.74}], "distances_across_the_defect_angstrom": {"La35–La17": 3.72, "La35–La28": 3.94, "La21–La28": 4.53, "La17–La28": 4.6, "La21–La35": 5.12, "La21–La17": 5.32}, "new_bonds_angstrom": {"La1–O50": 2.9, "La15–O80": 3.13, "La21–O37": 2.76, "La21–O56": 2.94, "La21–O181": 2.6, "La23–O52": 2.41, "La26–O47": 2.65, "La27–O41": 2.71, "La35–O206": 3.0}, "broken_bonds_angstrom": {"La1–O181": 3.91, "La9–O52": 3.7, "La13–O41": 3.92, "La14–O47": 3.93}, "largest_move_of_a_host_atom_angstrom": {"within 5 Å": 0.94, "beyond": 1.1}, "localised_orbitals": [{"eV": 4.63, "spin": "both", "filling": 0.0, "share_on_the_near_atoms": 0.77, "largest_shares": {"La35": 0.19, "La28": 0.09, "O43": 0.08, "O62": 0.07}}], "included_correction_for_periodic_images_eV": 0.03, "near_atoms_angstrom": {"O62": [-0.65, -1.91, 1.48], "O43": [2.14, -0.97, -1.05], "La35": [0.8, -0.13, 2.46], "O71": [0.41, 2.13, -1.6], "La17": [0.68, -2.64], "La21": [1.87, -1.39], "La28": [2.56, 1.54, -0.64], "O47": [-2.48, -0.3, -1.78], "O190": [-1.7, 0.16, 2.78], "La26": [-2.93, -1.38, 0.59], "O80": [-1.32, 2.88, 1.01], "O81": [-3.22, 0.9, 0.59], "O58": [2.03, -2.12, 1.72], "O87": [2.83, 1.31, 1.89], "O75": [-1.53, -3.34, -1.06], "Hf116": [-2.62, 1.93, 2.21], "O194": [0.59, -1.79, 3.99], "La20": [2.46, -0.8, -3.6], "O169": [1.54, 1.28, 4.2], "O69": [3.7, 1.09, -2.77], "O166": [4.75, 0.47, -0.09], "La11": [0.66, 2.97, -3.82], "O193": [1.28, -4.85, -0.16], "O181": [-1.77, 2.78, -3.83], "O49": [3.62, 3.68, -0.5], "O206": [3.22, -0.95, 4.02], "O37": [-4.47, 2.13, -2.38], "O56": [-3.05, 4.58, -1.39], "La14": [-2.45, 1.23, -5.4], "La18": [-3.28, 4.82, -3.96], "O73": [0.69, 4.21, -6.05], "La23": [4.62, -3.98, -4.41], "La34": [-5.49, -0.69, -5.85], "O66": [-2.32, -5.24, -5.93], "O57": [-2.59, 2.43, -7.46], "La33": [2.76, -2.71, -7.41], "La1": [-1.19, 4.35, -7.36], "O52": [5.19, -2.93, -6.51], "O168": [-3.06, -2.74, -8.19], "O50": [0.44, 2.46, -8.84], "O207": [-4.96, 0.24, -7.98], "La36": [-4.38, -4.69, -7.24], "O54": [-0.11, 5.31, -9.17], "La9": [-4.48, -1.31, -9.57], "O184": [-3.04, 5.3, -9.01], "O53": [-3.14, 0.36, -10.64], "O209": [-2.92, -2.29, -11.22], "O188": [5.07, 0.17, -10.98], "O48": [5.4, -2.66, -11.29]}}, "higher_forms_without_the_electronic_search": {"r²SCAN": [{"eV_higher": 0.1, "net_spin_moment_mu_B": 0, "new_bonds_angstrom": {"La21–O37": 2.76, "La21–O56": 2.92, "La21–O181": 2.62, "La26–O47": 2.66, "La27–O41": 2.75, "La35–O206": 3.01, "Hf114–O210": 2.71}, "broken_bonds_angstrom": {"La1–O181": 3.9, "La13–O41": 3.87, "La14–O47": 3.89, "La18–O37": 3.41}}, {"eV_higher": 0.16, "net_spin_moment_mu_B": 0, "new_bonds_angstrom": {"La21–O37": 2.91, "La21–O56": 2.87, "La21–O181": 2.54, "La35–O206": 3.03}, "broken_bonds_angstrom": {"La1–O181": 3.82}}]}}, {"charge": "+1", "in_HSE06": {"net_spin_moment_mu_B": 1, "atoms": [{"atom": "La21", "bonds_angstrom": {"O47": 2.289, "O71": 2.312, "O81": 2.559, "O80": 2.646, "O181": 2.659, "O37": 3.045, "O56": 3.144}, "iao_charge": 1.05, "iao_charge_in_the_clean_stack": 1.07}, {"atom": "La35", "bonds_angstrom": {"O194": 2.306, "O169": 2.392, "O58": 2.453, "O190": 2.497, "O62": 2.497, "O87": 2.647}, "iao_charge": 1.07, "iao_charge_in_the_clean_stack": 1.14}, {"atom": "La17", "bonds_angstrom": {"O193": 2.334, "O62": 2.337, "O43": 2.349, "O75": 2.459, "O58": 2.483}, "iao_charge": 1.01, "iao_charge_in_the_clean_stack": 1.12}, {"atom": "La28", "bonds_angstrom": {"O71": 2.393, "O49": 2.431, "O69": 2.479, "O166": 2.522, "O87": 2.556, "O43": 2.612}, "iao_charge": 1.14, "iao_charge_in_the_clean_stack": 1.21}, {"atom": "La1", "bonds_angstrom": {"O66": 2.285, "O73": 2.286, "O54": 2.332, "O57": 2.371, "O184": 2.648, "O50": 2.946}, "iao_charge": 1.03, "iao_charge_in_the_clean_stack": 1.05}, {"atom": "O181", "bonds_angstrom": {"La14": 2.319, "La11": 2.424, "La18": 2.48, "La21": 2.659}, "bond_angles_degrees": [92.3, 103.7, 109.6, 110.9, 111.8, 124.7], "iao_charge": -0.73, "iao_charge_in_the_clean_stack": -0.72}, {"atom": "La9", "bonds_angstrom": {"O207": 2.268, "O53": 2.4, "O168": 2.416, "O48": 2.454, "O209": 2.484, "O188": 2.504}, "iao_charge": 1.09, "iao_charge_in_the_clean_stack": 1.11}, {"atom": "O52", "bonds_angstrom": {"La34": 2.349, "La36": 2.375, "La23": 2.448, "La33": 2.573}, "bond_angles_degrees": [94.5, 96.7, 98.6, 100.2, 122.3, 134.5], "iao_charge": -0.71, "iao_charge_in_the_clean_stack": -0.74}], "distances_across_the_defect_angstrom": {"La35–La17": 3.62, "La35–La28": 3.96, "La21–La28": 4.37, "La17–La28": 4.46, "La21–La35": 4.96, "La21–La17": 5.09}, "new_bonds_angstrom": {"La1–O50": 2.95, "La21–O37": 3.05, "La21–O56": 3.14, "La21–O181": 2.66, "La23–O52": 2.45, "La27–O41": 2.73}, "broken_bonds_angstrom": {"La1–O181": 3.79, "La9–O52": 3.65, "La13–O41": 3.83}, "largest_move_of_a_host_atom_angstrom": {"within 5 Å": 0.73, "beyond": 1.01}, "hirshfeld_spins": {"La35": 0.19, "La17": 0.18, "La21": 0.17, "La26": 0.12}, "hyperfine_couplings_MHz": [{"atom": "La35", "isotope": "La-139", "isotropic": 217.5, "principal_values": [194.9, 199.4, 258.2]}, {"atom": "La17", "isotope": "La-139", "isotropic": 216.3, "principal_values": [195.7, 199.6, 253.5]}, {"atom": "La21", "isotope": "La-139", "isotropic": 186.4, "principal_values": [179.0, 180.7, 199.6]}, {"atom": "La26", "isotope": "La-139", "isotropic": 95.1, "principal_values": [86.6, 88.6, 110.1]}], "localised_orbitals": [{"spin": "up", "filling": 1.0, "share_on_the_near_atoms": 0.92, "largest_shares": {"La35": 0.16, "La17": 0.14, "La21": 0.13, "La26": 0.07}}, {"eV": 4.59, "spin": "down", "filling": 0.0, "share_on_the_near_atoms": 0.79, "largest_shares": {"La17": 0.12, "La35": 0.11, "La21": 0.11, "La26": 0.07}}, {"eV": 4.81, "spin": "up", "filling": 0.0, "share_on_the_near_atoms": 0.62, "largest_shares": {"La35": 0.14, "La17": 0.13, "La28": 0.06, "O43": 0.05}}], "included_correction_for_periodic_images_eV": 0.0, "near_atoms_angstrom": {"La35": [0.68, -0.11, 2.45], "La17": [0.68, -2.47], "O62": [-0.64, -2.04, 1.59], "O43": [2.28, -0.98, -1.13], "O71": [0.48, 2.34, -1.63], "La21": [-1.77, 1.85, -1.39], "La28": [2.52, 1.58, -0.63], "O190": [-1.79, 0.1, 2.74], "O80": [-1.33, 2.83, 1.03], "La26": [-2.87, -1.46, 0.72], "O58": [2.07, -1.99, 1.71], "O81": [-3.2, 0.84, 0.47], "O87": [2.83, 1.33, 1.89], "O75": [-1.56, -3.19, -1.01], "O47": [-2.64, 0.11, -2.59], "Hf116": [-2.68, 1.88, 2.14], "O194": [0.58, -1.79, 4.02], "La20": [2.5, -0.76, -3.6], "O169": [1.55, 1.27, 4.2], "O69": [3.68, 1.17, -2.79], "O166": [4.76, 0.54, -0.09], "O193": [1.26, -4.73, -0.15], "La11": [0.68, 3.06, -3.85], "O181": [-1.74, 2.89, -3.84], "O49": [3.61, 3.75, -0.51], "O37": [-4.58, 2.35, -2.45], "O56": [-3.06, 4.72, -1.39], "La14": [-2.46, 1.14, -5.19], "La18": [-3.29, 4.83, -3.94], "O73": [0.7, 4.26, -6.07], "La23": [4.62, -3.96, -4.42], "La34": [-5.49, -0.71, -5.88], "O57": [-2.59, 2.39, -7.36], "O66": [-2.34, -5.23, -5.95], "La33": [2.76, -2.71, -7.43], "La1": [-1.22, 4.33, -7.31], "O52": [5.18, -2.93, -6.56], "O50": [0.41, 2.4, -8.83], "O168": [-3.08, -2.78, -8.23], "O207": [-4.98, 0.25, -8.02], "La36": [-4.39, -4.7, -7.25], "O54": [-0.14, 5.26, -9.16], "La9": [-4.49, -1.33, -9.56], "O184": [-3.05, 5.25, -8.99], "O53": [-3.14, 0.34, -10.63], "O209": [-2.92, -2.3, -11.23], "O188": [5.07, 0.14, -10.98], "O48": [5.4, -2.68, -11.28]}}, "higher_forms_without_the_electronic_search": {"HSE06": [{"eV_higher": 0.06, "net_spin_moment_mu_B": 1}], "r²SCAN": [{"eV_higher": 0.07, "net_spin_moment_mu_B": 1, "new_bonds_angstrom": {"La23–O52": 2.59, "La27–O41": 2.77}, "broken_bonds_angstrom": {"La9–O52": 3.41, "La13–O41": 3.74}}, {"eV_higher": 0.52, "net_spin_moment_mu_B": 1, "new_bonds_angstrom": {"La21–O37": 2.8, "La21–O56": 3.04, "La21–O181": 2.54, "La23–O52": 2.54, "La27–O41": 2.81, "La35–O80": 2.43}, "broken_bonds_angstrom": {"La1–O181": 3.76, "La9–O52": 3.49, "La13–O41": 3.76, "La21–O80": 3.51}}]}}, {"charge": "0", "formation_energy_eV": {"HSE06": 5.9, "HISS": 6.2, "r²SCAN": 6.13}, "in_HSE06": {"net_spin_moment_mu_B": 0, "atoms": [{"atom": "La21", "bonds_angstrom": {"O71": 2.272, "O47": 2.363, "O81": 2.458, "O80": 2.503}, "bond_angles_degrees": [67.7, 86.5, 88.4, 117.6, 154.0, 155.1], "iao_charge": 0.69, "iao_charge_in_the_clean_stack": 1.07}, {"atom": "La35", "bonds_angstrom": {"O194": 2.337, "O169": 2.415, "O190": 2.445, "O58": 2.455, "O62": 2.516, "O87": 2.759}, "iao_charge": 1.07, "iao_charge_in_the_clean_stack": 1.14}, {"atom": "La17", "bonds_angstrom": {"O62": 2.345, "O193": 2.359, "O43": 2.38, "O58": 2.485, "O75": 2.557}, "iao_charge": 1.0, "iao_charge_in_the_clean_stack": 1.12}, {"atom": "La28", "bonds_angstrom": {"O49": 2.41, "O71": 2.41, "O69": 2.478, "O166": 2.483, "O87": 2.564, "O43": 2.656}, "iao_charge": 1.13, "iao_charge_in_the_clean_stack": 1.21}], "distances_across_the_defect_angstrom": {"La35–La17": 3.57, "La21–La28": 4.04, "La35–La28": 4.09, "La21–La35": 4.27, "La21–La17": 4.44, "La17–La28": 4.56}, "largest_move_of_a_host_atom_angstrom": {"within 5 Å": 0.24, "beyond": 0.18}, "localised_orbitals": [{"eV": 3.24, "spin": "up", "filling": 1.0, "share_on_the_near_atoms": 0.88, "largest_shares": {"La35": 0.14, "La17": 0.12, "O43": 0.06}}, {"eV": 3.27, "spin": "down", "filling": 1.0, "share_on_the_near_atoms": 0.85, "largest_shares": {"La17": 0.13, "La26": 0.08, "La35": 0.06}}, {"eV": 4.77, "spin": "up", "filling": 0.0, "share_on_the_near_atoms": 0.71, "largest_shares": {"La35": 0.15, "La17": 0.11, "La21": 0.11, "La28": 0.06}}, {"eV": 4.87, "spin": "down", "filling": 0.0, "share_on_the_near_atoms": 0.63, "largest_shares": {"La35": 0.15, "La17": 0.11, "La21": 0.09, "La28": 0.06}}], "included_correction_for_periodic_images_eV": 0.0, "near_atoms_angstrom": {"La21": [-1.38, 1.46, -1.01], "La35": [0.64, -0.11, 2.41], "La17": [0.69, -2.4, -0.32], "O62": [-0.62, -2.14, 1.61], "O43": [2.34, -0.89, -1.12], "O80": [-1.05, 2.5, 1.25], "O71": [0.56, 2.47, -1.61], "La28": [2.63, 1.7, -0.65], "O81": [-3.12, 0.78, 0.6], "O58": [2.08, -1.97, 1.69], "La26": [-2.85, -1.55, 0.74], "O190": [-1.77, -0.02, 2.84], "O75": [-1.66, -3.15, -0.99], "O87": [2.92, 1.33, 1.87], "O47": [-2.61, 0.35, -2.7], "Hf116": [-2.61, 1.81, 2.28], "La20": [2.45, -0.64, -3.6], "O194": [0.58, -1.81, 4.03], "O169": [1.58, 1.24, 4.18], "O69": [3.65, 1.23, -2.86], "O193": [1.19, -4.7, -0.17], "O166": [4.87, 0.73, -0.18], "O49": [3.73, 3.85, -0.55]}}, "change of HSE06's formation energy in a cell of twice the area, eV": 0.01, "higher_forms_without_the_electronic_search": {"HSE06": [{"eV_higher": 0.35, "net_spin_moment_mu_B": 2, "new_bonds_angstrom": {"La29–O75": 3.01}}]}}, {"charge": "−1", "formation_energy_eV": {"HSE06": 9.97, "HISS": 10.78, "r²SCAN": 9.5}, "in_HSE06": {"net_spin_moment_mu_B": 1, "atoms": [{"atom": "La21", "bonds_angstrom": {"O71": 2.276, "O47": 2.374, "O81": 2.46, "O80": 2.738, "La17": 4.35}, "iao_charge": 0.6, "iao_charge_in_the_clean_stack": 1.07}, {"atom": "La35", "bonds_angstrom": {"O194": 2.391, "O190": 2.429, "O169": 2.449, "O80": 2.486, "O62": 2.558, "O58": 2.581, "O87": 2.9}, "iao_charge": 1.04, "iao_charge_in_the_clean_stack": 1.14}, {"atom": "La17", "bonds_angstrom": {"O62": 2.336, "O43": 2.369, "O193": 2.377, "O58": 2.472, "O75": 2.58}, "iao_charge": 0.96, "iao_charge_in_the_clean_stack": 1.12}, {"atom": "La28", "bonds_angstrom": {"O49": 2.386, "O71": 2.409, "O166": 2.477, "O69": 2.477, "O87": 2.534, "O43": 2.78}, "iao_charge": 1.14, "iao_charge_in_the_clean_stack": 1.21}, {"atom": "La3", "bonds_angstrom": {"O37": 2.228, "O49": 2.46, "O67": 2.463, "O156": 2.47, "O56": 2.477}, "iao_charge": 1.01, "iao_charge_in_the_clean_stack": 1.1}, {"atom": "O38", "bonds_angstrom": {"La23": 2.326, "La29": 2.429, "La10": 2.508, "La13": 2.595, "La18": 3.031}, "iao_charge": -0.69, "iao_charge_in_the_clean_stack": -0.69}, {"atom": "O166", "bonds_angstrom": {"La4": 2.375, "La32": 2.398, "La28": 2.477, "La30": 2.538}, "bond_angles_degrees": [86.1, 96.2, 101.7, 106.1, 107.7, 144.9], "iao_charge": -0.7, "iao_charge_in_the_clean_stack": -0.71}, {"atom": "La13", "bonds_angstrom": {"O204": 2.276, "O37": 2.279, "O69": 2.505, "O76": 2.556, "O38": 2.595, "O44": 2.598}, "iao_charge": 1.07, "iao_charge_in_the_clean_stack": 1.11}], "distances_across_the_defect_angstrom": {"La35–La17": 3.61, "La21–La28": 4.06, "La21–La35": 4.1, "La35–La28": 4.14, "La21–La17": 4.35, "La17–La28": 4.64}, "new_bonds_angstrom": {"La27–O41": 2.68, "La35–O80": 2.49}, "broken_bonds_angstrom": {"La3–O38": 3.48, "La3–O166": 3.21, "La13–O41": 3.84}, "largest_move_of_a_host_atom_angstrom": {"within 5 Å": 0.86, "beyond": 0.76}, "hirshfeld_spins": {"La21": 0.18, "La15": 0.17, "La35": 0.17, "La3": 0.14}, "hyperfine_couplings_MHz": [{"atom": "La15", "isotope": "La-139", "isotropic": 206.5, "principal_values": [186.4, 186.5, 246.4]}, {"atom": "La35", "isotope": "La-139", "isotropic": 201.6, "principal_values": [179.7, 189.0, 236.0]}, {"atom": "La3", "isotope": "La-139", "isotropic": 111.0, "principal_values": [96.4, 99.7, 136.9]}, {"atom": "La21", "isotope": "La-139", "isotropic": 71.6, "principal_values": [50.1, 56.6, 108.0]}], "localised_orbitals": [{"eV": 3.1, "spin": "up", "filling": 1.0, "share_on_the_near_atoms": 0.64, "largest_shares": {"La21": 0.27, "La15": 0.09, "La3": 0.07, "O80": 0.07}}, {"eV": 3.38, "spin": "down", "filling": 1.0, "share_on_the_near_atoms": 0.86, "largest_shares": {"La21": 0.3, "La17": 0.15, "La26": 0.09, "O75": 0.05}}, {"eV": 3.56, "spin": "up", "filling": 1.0, "share_on_the_near_atoms": 0.71, "largest_shares": {"La21": 0.17, "La35": 0.14, "O80": 0.09, "La17": 0.07}}, {"eV": 4.93, "spin": "up", "filling": 0.0, "share_on_the_near_atoms": 0.59, "largest_shares": {"La17": 0.09, "La35": 0.09, "La21": 0.08, "La26": 0.05}}, {"eV": 4.94, "spin": "down", "filling": 0.0, "share_on_the_near_atoms": 0.53, "largest_shares": {"La21": 0.14, "La15": 0.09, "O80": 0.07, "La3": 0.06}}, {"eV": 5.13, "spin": "down", "filling": 0.0, "share_on_the_near_atoms": 0.52, "largest_shares": {"La17": 0.09, "La35": 0.09, "La21": 0.09, "La28": 0.04}}], "included_correction_for_periodic_images_eV": 0.02, "near_atoms_angstrom": {"La21": [-1.32, 1.43, -0.97], "La35": [0.5, -0.03, 2.41], "La17": [0.66, -2.39, -0.32], "O80": [-0.71, 2.0, 1.64], "O43": [2.33, -0.94, -1.16], "O62": [-0.65, -2.17, 1.61], "O71": [0.63, 2.44, -1.59], "O81": [-3.1, 0.77, 0.6], "La28": [2.72, 1.76, -0.61], "O58": [2.06, -1.95, 1.67], "La26": [-2.88, -1.59, 0.76], "O190": [-1.88, -0.15, 2.84], "O75": [-1.72, -3.15, -0.97], "O47": [-2.54, 0.41, -2.73], "O87": [2.99, 1.37, 1.88], "Hf116": [-2.59, 1.74, 2.31], "La20": [2.46, -0.6, -3.58], "La30": [4.04, -1.81, 0.18], "O194": [0.57, -1.79, 4.02], "O169": [1.6, 1.24, 4.18], "O69": [3.72, 1.25, -2.82], "O193": [1.2, -4.7, -0.21], "O166": [4.84, 0.57, -0.14], "O49": [3.86, 3.85, -0.58], "O156": [-4.58, 2.57, 1.82], "La4": [-5.12, -2.25], "La32": [5.19, 0.6, 2.23], "La3": [-4.72, 3.42, -0.5], "O37": [-4.69, 2.56, -2.55], "O56": [-3.21, 5.04, -1.62], "O204": [2.63, 4.18, -3.91], "La10": [2.61, -5.38, -2.05], "La29": [-4.7, -4.2, -1.3], "La13": [4.69, 3.22, -4.01], "La18": [-3.28, 5.1, -4.1], "O67": [-5.01, 5.3, 1.06], "La23": [4.59, -3.72, -4.42], "O76": [-4.87, 1.68, -5.46], "O38": [4.97, -5.45, -2.91], "O44": [-5.07, 4.8, -5.66]}}, "change of HSE06's formation energy in a cell of twice the area, eV": 0.03, "higher_forms_without_the_electronic_search": {"r²SCAN": [{"net_spin_moment_mu_B": 1, "new_bonds_angstrom": {"La29–O75": 2.93, "La35–O80": 2.89}}, {"eV_higher": 0.34, "net_spin_moment_mu_B": 1, "new_bonds_angstrom": {"La15–O80": 2.74, "La27–O41": 2.72}, "broken_bonds_angstrom": {"La3–O38": 3.49, "La3–O166": 3.15, "La13–O41": 3.79}}]}}, {"charge": "−2", "formation_energy_eV": {"HSE06": 14.47, "HISS": 15.86, "r²SCAN": 13.33}, "in_HSE06": {"net_spin_moment_mu_B": 0, "atoms": [{"atom": "La21", "bonds_angstrom": {"O71": 2.279, "O47": 2.394, "O81": 2.537, "O80": 2.811}, "bond_angles_degrees": [68.6, 87.5, 89.2, 114.9, 154.6, 157.5], "iao_charge": 0.53, "iao_charge_in_the_clean_stack": 1.07}, {"atom": "La35", "bonds_angstrom": {"O80": 2.364, "O194": 2.394, "O190": 2.43, "O169": 2.483, "O62": 2.546, "O58": 2.599, "O87": 2.953}, "iao_charge": 1.01, "iao_charge_in_the_clean_stack": 1.14}, {"atom": "La17", "bonds_angstrom": {"O62": 2.336, "O43": 2.357, "O193": 2.393, "O58": 2.485, "O75": 2.526}, "iao_charge": 0.95, "iao_charge_in_the_clean_stack": 1.12}, {"atom": "La28", "bonds_angstrom": {"O49": 2.333, "O71": 2.407, "O166": 2.48, "O69": 2.496, "O87": 2.517, "O43": 2.896}, "iao_charge": 1.12, "iao_charge_in_the_clean_stack": 1.21}, {"atom": "La3", "bonds_angstrom": {"O37": 2.239, "O56": 2.435, "O156": 2.448, "O67": 2.465, "O49": 2.71}, "iao_charge": 0.93, "iao_charge_in_the_clean_stack": 1.1}, {"atom": "O38", "bonds_angstrom": {"La23": 2.311, "La29": 2.431, "La10": 2.516, "La13": 2.571, "La18": 3.033}, "iao_charge": -0.69, "iao_charge_in_the_clean_stack": -0.69}, {"atom": "O166", "bonds_angstrom": {"La4": 2.354, "La32": 2.402, "La28": 2.48, "La30": 2.482}, "bond_angles_degrees": [87.2, 98.6, 104.5, 106.5, 107.4, 142.9], "iao_charge": -0.7, "iao_charge_in_the_clean_stack": -0.71}, {"atom": "La13", "bonds_angstrom": {"O204": 2.277, "O37": 2.278, "O69": 2.485, "O76": 2.566, "O38": 2.571, "O44": 2.635}, "iao_charge": 1.07, "iao_charge_in_the_clean_stack": 1.11}], "distances_across_the_defect_angstrom": {"La35–La17": 3.61, "La21–La28": 4.08, "La21–La35": 4.1, "La35–La28": 4.18, "La21–La17": 4.39, "La17–La28": 4.73}, "new_bonds_angstrom": {"La27–O41": 2.63, "La35–O80": 2.36}, "broken_bonds_angstrom": {"La3–O38": 3.62, "La3–O166": 3.37, "La13–O41": 3.93, "La23–O44": 3.15}, "largest_move_of_a_host_atom_angstrom": {"within 5 Å": 0.99, "beyond": 0.8}, "hirshfeld_spins": {"La35": 0.1, "La26": -0.06, "La2": -0.04, "La28": 0.04}, "localised_orbitals": [{"eV": 3.51, "spin": "down", "filling": 1.0, "share_on_the_near_atoms": 0.76, "largest_shares": {"La17": 0.11, "La26": 0.07, "La15": 0.05}}, {"eV": 3.56, "spin": "up", "filling": 1.0, "share_on_the_near_atoms": 0.77, "largest_shares": {"La21": 0.3, "La17": 0.1, "La35": 0.08, "La3": 0.05}}, {"eV": 4.0, "spin": "up", "filling": 1.0, "share_on_the_near_atoms": 0.58, "largest_shares": {"La21": 0.16, "La15": 0.1, "La3": 0.09, "Hf116": 0.09}}, {"eV": 4.03, "spin": "down", "filling": 1.0, "share_on_the_near_atoms": 0.58, "largest_shares": {"La21": 0.15, "Hf116": 0.1, "La3": 0.1, "La15": 0.09}}, {"eV": 5.16, "spin": "up", "filling": 0.0, "share_on_the_near_atoms": 0.67, "largest_shares": {"La35": 0.11, "La17": 0.11, "La21": 0.08, "La28": 0.05}}, {"eV": 5.26, "spin": "down", "filling": 0.0, "share_on_the_near_atoms": 0.53, "largest_shares": {"La17": 0.1, "La35": 0.1, "La21": 0.08, "La28": 0.04}}], "included_correction_for_periodic_images_eV": 0.13, "near_atoms_angstrom": {"La21": [-1.31, 1.46, -0.98], "La35": [0.47, -0.05, 2.4], "La17": [0.64, -2.42, -0.32], "O80": [-0.64, 1.92, 1.72], "O43": [2.3, -0.99, -1.18], "O62": [-0.64, -2.21, 1.63], "O71": [0.65, 2.45, -1.59], "O58": [2.06, -1.97, 1.67], "O81": [-3.18, 0.74, 0.58], "La28": [2.74, 1.81, -0.58], "La26": [-2.85, -1.59, 0.76], "O190": [-1.92, -0.17, 2.8], "O75": [-1.69, -3.14, -0.98], "O47": [-2.52, 0.41, -2.76], "O87": [3.01, 1.37, 1.88], "Hf116": [-2.6, 1.77, 2.23], "La20": [2.46, -0.59, -3.55], "La30": [4.0, -1.82, 0.2], "O194": [0.58, -1.79, 4.04], "O169": [1.61, 1.24, 4.18], "O166": [4.8, 0.5, -0.13], "O69": [3.72, 1.26, -2.81], "O193": [1.2, -4.74], "O49": [3.81, 3.88, -0.62], "La4": [-5.13, 0.21, -2.21], "O156": [-4.63, 2.57, 1.83], "La3": [-4.52, 3.41, -0.47], "La32": [5.2, 0.58, 2.23], "O37": [-4.66, 2.55, -2.52], "O56": [-3.21, 5.08, -1.67], "O204": [2.64, 4.18, -3.95], "La10": [2.6, -5.39, -2.06], "La29": [-4.73, -4.19, -1.31], "La13": [4.71, 3.23, -3.96], "La18": [-3.28, 5.12, -4.12], "La23": [4.58, -3.69, -4.42], "O67": [-5.0, 5.3, 1.05], "O76": [-4.88, 1.69, -5.45], "O38": [4.96, -5.43, -2.95], "O44": [-5.05, 4.77, -5.7]}}, "change of HSE06's formation energy in a cell of twice the area, eV": 0.03, "higher_forms_without_the_electronic_search": {"HSE06": [{"eV_higher": 0.06, "net_spin_moment_mu_B": 2, "new_bonds_angstrom": {"La27–O41": 2.64, "La29–O75": 2.82, "La35–O80": 2.48}, "broken_bonds_angstrom": {"La3–O38": 3.47, "La3–O166": 3.19, "La13–O41": 3.86}}], "r²SCAN": [{"net_spin_moment_mu_B": 0, "new_bonds_angstrom": {"La3–O80": 2.6, "La15–O80": 2.63, "La27–O41": 2.65}, "broken_bonds_angstrom": {"La3–O38": 3.67, "La3–O166": 3.33, "La13–O41": 3.89, "La23–O44": 3.2}}]}}], "to_add_to_HSE06's_formation_energies_eV": {"with O from amorphous La₂O₃ that is in equilibrium with the element La": -5.65}, "charges_tried_and_not_held": {"TASK": {"−1": "the charge or a change of bonds went elsewhere in the stack"}}, "agreement_of_the_functionals": {"formation_energies_of_one_sign": "5 of 5"}, "run_times": ["r²SCAN relaxation in our DFT code, 2 runs (209 to 210 atoms): 86 to 1,471 s each on 16 vCPUs (AMD EPYC, AMD EPYC 9755).", "search of the defect's forms with the learned potential PET-MAD, 2 runs (209 atoms): 204 to 242 s each on 16 vCPUs (AMD EPYC, Intel Xeon).", "r²SCAN single point with a search for lower states in our DFT code (210 atoms): 409 s on 16 vCPUs (AMD EPYC).", "r²SCAN rough single points on the proposed forms in our DFT code, 2 runs (209 atoms): 236 to 245 s each on 16 vCPUs (Intel Xeon 6975P-C).", "r²SCAN relaxation in our DFT code, 24 runs (209 to 210 atoms): 9 to 36 s each on one H100.", "relaxations with a learned potential, and not DFT, 10 runs (209 atoms): 8 to 16 s each on one shared H100.", "r²SCAN single point with a search for lower states in our DFT code, 5 runs (209 atoms): 17 to 124 s each on one H100.", "HSE06 relaxation in our DFT code, 2 runs (210 to 420 atoms): 26 to 34 s each on one H200.", "HSE06 single point with a search for lower states in our DFT code (210 atoms): 53 s on one H200.", "HSE06 relaxation in our DFT code, 13 runs (209 to 419 atoms): 20 to 214 s each on one H100.", "HSE06 single point with a search for lower states in our DFT code, 13 runs (209 atoms): 48 to 425 s each on one H100.", "HISS single point with a search for lower states in our DFT code, 5 runs (209 atoms): 73 to 652 s each on one H100.", "HISS single point with a search for lower states in our DFT code (210 atoms): 81 s on one H200.", "TASK single point with a search for lower states in our DFT code, 5 runs (209 atoms): 19 to 62 s each on one H100.", "TASK single point with a search for lower states in our DFT code (210 atoms): 364 s on 16 vCPUs (AMD EPYC)."]}